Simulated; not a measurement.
{"formula": "Ag2Au2Zn7", "space_group": "Imm2", "property": "relaxed structure and formation energy", "method": {"name": "r²SCAN", "program": "dft", "known_error": "On alloys and other crystals with few anions or none in our tests, it missed measured formation enthalpies by 0.05 eV per atom and volumes by 1.5% on average. Its competing phases and elements may have used any of our builds. Put on one zero, their energies agreed within 0.13 meV per atom in nine of ten, but about one magnetic run in fifty ended in another state."}, "notes": ["The values with spin–orbit coupling rest on a further run, with no atom moved. All the others leave it out.", "The hull is built from a list of measured and predicted phases of these elements, in the same method. Most of those were relaxed by a learned potential and then loosely by DFT, which in a few left the potential's cell as it was.", "In our tests the cohesive energies of 22 transition metals missed by 0.4 eV per atom on average, and a compound carries its elements' errors in proportion.", "The states at the Fermi level are averaged over about 0.1 eV.", "A label such as Ag1 counts that element's sites, in the structure's order.", "The formation energy is relative to fcc Ag, fcc Au and hcp Zn.", "Our list of phases has no other structure of this formula, so none was compared."], "caution": "Some of these results are doubtful; see the notes after them.", "structure": {"cell": {"a": 4.379, "b": 10.758, "c": 7.312}, "sites": [["Ag", "2a", 0, 0, 0], ["Ag", "2b", 0, 0.5, 0.2526], ["Au", "4d", 0, 0.2264, 0.2685], ["Zn", "2a", 0, 0, 0.375], ["Zn", "4d", 0, 0.1364, 0.6756], ["Zn", "4d", 0, 0.3704, 0.5839], ["Zn", "4d", 0, 0.3447, 0.9509]], "relaxed_in": "r²SCAN", "before_relaxation": {"source": "a calculated one from the Alexandria database", "space_group": "Imm2", "cell": {"a": 3.922, "b": 11.874, "c": 7.904}, "sites": [["Ag", "2a", 0, 0, 0], ["Ag", "2b", 0, 0.5, 0.2099], ["Au", "4d", 0, 0.1869, 0.2335], ["Zn", "2a", 0, 0, 0.4253], ["Zn", "4d", 0, 0.1559, 0.7386], ["Zn", "4d", 0, 0.3399, 0.5007], ["Zn", "4d", 0, 0.3398, 0.9645]]}}, "values": {"formation_energy_eV_per_atom": -0.11, "energy_above_hull_meV_per_atom": 31, "cohesive_energy_eV_per_atom": 2.19, "band_gap_eV": 0.0, "states_at_fermi_level_per_eV_per_atom": 0.21, "unenhanced_sommerfeld_coefficient_mJ_per_K2_per_mol_of_atoms": 0.5, "density_g_per_cm3": 10.29, "volume_Å3_per_atom": 15.66, "magnetic_order": "none", "formation_energy_with_spin_orbit_eV_per_atom": -0.119, "band_gap_with_spin_orbit_eV": 0.0, "states_at_fermi_level_with_spin_orbit_per_eV_per_atom": 0.21, "dimensions_of_bonding": 3, "is_polar": true, "nearest_neighbours_Å": {"Au–Zn": 2.56, "Zn–Zn": 2.61, "Ag–Zn": 2.67}, "neighbours": {"Ag1": "7 Zn (4 at 2.67, 1 at 2.74 and 2 at 2.79 Å), 2 Ag at 2.84 Å and 2 Au at 3.13 Å", "Ag2": "8 Zn (4 at 2.70, 2 at 2.77 and 2 at 2.80 Å), 2 Ag at 2.84 Å and 2 Au at 2.95 Å [anticuboctahedron]", "Au": "10 Zn (9 at 2.56 to 2.78 and 1 at 3.13 Å) and 2 Ag at 2.95 and 3.13 Å", "Zn1": "2 Au at 2.56 Å, 6 Zn (2 at 2.64 and 4 at 2.81 Å) and 1 Ag at 2.74 Å", "Zn2": "6 Zn at 2.61 to 3.01 Å, 3 Ag (2 at 2.70 and 1 at 2.79 Å) and 3 Au (2 at 2.73 and 1 at 3.13 Å) [distorted anticuboctahedron]", "Zn3": "3 Zn (1 at 2.61, 1 at 2.70 and 1 at 2.79 Å), 3 Ag (2 at 2.67 and 1 at 2.80 Å) and 3 Au (2 at 2.77 and 1 at 2.78 Å)", "Zn4": "3 Au (1 at 2.65 and 2 at 2.68 Å), 6 Zn at 2.70 to 3.01 Å and 1 Ag at 2.77 Å"}, "lowest_mixture_of_other_formulas": [{"formula": "AuZn3", "space_group": "Pm-3n", "share_of_atoms": 0.727, "formation_energy_eV_per_atom": -0.18, "structure_is_from": "the Materials Project"}, {"formula": "Ag2Zn", "space_group": "P-62m", "share_of_atoms": 0.273, "formation_energy_eV_per_atom": -0.038, "structure_is_from": "Alexandria"}], "energy_above_that_mixture_meV_per_atom": 31}, "notes_on_the_results": {"notes": ["DFT reaches this structure both by itself and after a learned potential has taken the relaxation's first steps. No distortion of lower symmetry was looked for, except any that an order of spins or orbitals brings, so the crystal may be unstable against one.", "The crystal's relaxation moved far from the starting structure.", "No lower state came from starting with parallel spins."]}, "run_times": {"relaxation_and_ground_state": ["The learned potential PET-MAD, first guess at the structure, which DFT may not use (11 atoms): 21 s on 4 vCPUs (AMD EPYC).", "r²SCAN single point, 6 runs (11 atoms): from 23 s (192 k-points, light settings) to 66 s (540 k-points) on 4 vCPUs (Intel Xeon), summing to 3.9 min.", "r²SCAN relaxation, 4 runs (11 atoms): from 16 s (540 k-points, 5 steps) to 42 s (288 k-points, 9 steps) on 16 vCPUs, summing to 1.9 min.", "r²SCAN relaxation (11 atoms, 96 k-points, 7 steps): 47 s on 4 vCPUs (Intel Xeon).", "r²SCAN single point with band energies (11 atoms, 288 k-points, bands at 228 k-points): 40 s on 16 vCPUs (Intel Xeon).", "r²SCAN single point with density of states (11 atoms, 135 k-points, 1,080-point k-mesh for the density of states): 11 s on 16 vCPUs (AMD EPYC).", "r²SCAN+SOC single point with density of states (11 atoms, 135 k-points, 1,080-point k-mesh for the density of states): 86 s on 16 vCPUs (Intel Xeon).", "Together these used 87 vCPU-minutes."]}}